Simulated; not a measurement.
{"formula": "CaRh6Zn5", "space_group": "Immm", "property": "relaxed structure and formation energy", "method": {"name": "r²SCAN", "program": "dft", "known_error": "On alloys and other crystals with few anions or none in our tests, it missed measured formation enthalpies by 0.05 eV per atom and volumes by 1.5% on average. Its competing phases and elements may have used any of our builds. Put on one zero, their energies agreed within 0.13 meV per atom in nine of ten, but about one magnetic run in fifty ended in another state."}, "notes": ["A learned potential took the relaxation's first steps, and DFT finished it. No distortion of lower symmetry was looked for, except any that an order of spins or orbitals brings, so the crystal may be unstable against one.", "The hull is built from a list of measured and predicted phases of these elements, in the same method. Most of those were relaxed by a learned potential and then loosely by DFT, which in a few left the potential's cell as it was.", "In our tests the cohesive energies of 22 transition metals missed by 0.4 eV per atom on average, and a compound carries its elements' errors in proportion.", "The states at the Fermi level are averaged over about 0.1 eV.", "A label such as Rh1 counts that element's sites, in the structure's order.", "The formation energy is relative to fcc Ca, fcc Rh and hcp Zn.", "Our list of phases has no other structure of this formula, so none was compared."], "values": {"formation_energy_eV_per_atom": -0.368, "energy_above_hull_meV_per_atom": 87, "cohesive_energy_eV_per_atom": 3.88, "band_gap_eV": 0.0, "states_at_fermi_level_per_eV_per_atom": 0.51, "unenhanced_sommerfeld_coefficient_mJ_per_K2_per_mol_of_atoms": 1.21, "density_g_per_cm3": 9.6, "volume_Å3_per_atom": 14.18, "magnetic_order": "none", "dimensions_of_bonding": 3, "is_polar": false, "nearest_neighbours_Å": {"Rh–Zn": 2.56, "Ca–Rh": 2.74}, "neighbours": {"Ca": "8 Rh (4 at 2.74 and 4 at 2.77 Å) and 6 Zn (4 at 2.98 and 2 at 3.07 Å)", "Rh1": "6 Zn (2 at 2.56, 2 at 2.59 and 2 at 2.66 Å), 2 Ca at 2.74 Å and 5 Rh (1 at 2.77 and 4 at 3.11 Å)", "Rh2": "7 Zn at 2.57 to 2.70 Å, 1 Ca at 2.77 Å and 5 Rh (3 at 2.90 and 2 at 3.11 Å)", "Zn1": "8 Rh (4 at 2.56 and 4 at 2.67 Å), 4 Zn at 3.07 Å and 2 Ca at 3.07 Å", "Zn2": "8 Rh (2 at 2.57, 2 at 2.59 and 4 at 2.60 Å) and 6 Zn (4 at 3.07 and 2 at 3.08 Å)", "Zn3": "8 Rh (2 at 2.57, 2 at 2.66 and 4 at 2.70 Å), 2 Ca at 2.98 Å and 4 Zn (2 at 3.07 and 2 at 3.08 Å)"}, "lowest_mixture_of_other_formulas": [{"formula": "RhZn", "space_group": "Pm-3m", "share_of_atoms": 0.667, "formation_energy_eV_per_atom": -0.436, "structure_is_from": "the Materials Project"}, {"formula": "CaRh2Zn3", "space_group": "P6/mmm", "share_of_atoms": 0.167, "formation_energy_eV_per_atom": -0.538, "structure_is_by_analogy": true}, {"formula": "CaRh2", "space_group": "P6_3/mmc", "share_of_atoms": 0.167, "formation_energy_eV_per_atom": -0.448, "structure_is_by_analogy": true}], "energy_above_that_mixture_meV_per_atom": 87}, "structure": {"cell": {"a": 4.307, "b": 6.146, "c": 12.861}, "sites": [["Ca", "2a", 0, 0, 0], ["Rh", "4h", 0, 0.2254, 0.5], ["Rh", "8l", 0, 0.2641, 0.1746], ["Zn", "2d", 0.5, 0, 0.5], ["Zn", "4i", 0, 0, 0.3299], ["Zn", "4j", 0.5, 0, 0.1601]], "relaxed_in": "r²SCAN", "before_relaxation": {"source": "a calculated one from the Alexandria database", "space_group": "Immm", "cell": {"a": 4.357, "b": 6.228, "c": 13.007}, "sites": [["Ca", "2a", 0, 0, 0], ["Rh", "4h", 0, 0.2255, 0.5], ["Rh", "8l", 0, 0.2641, 0.1747], ["Zn", "2d", 0.5, 0, 0.5], ["Zn", "4i", 0, 0, 0.3299], ["Zn", "4j", 0.5, 0, 0.1596]]}}, "notes_on_the_results": {"notes": ["No lower state came from starting with parallel or opposed spins."]}, "run_times": {"relaxation_and_ground_state": ["The learned potential PET-MAD, first guess at the structure, which DFT may not use (12 atoms): 10 s on 4 vCPUs (AMD EPYC).", "r²SCAN single point, 8 runs (12 atoms): from 9 s (72 k-points, spin-polarised) to 27 s (192 k-points, spin-polarised, light settings) on 4 vCPUs, summing to 2.1 min.", "r²SCAN single point, 3 runs: from 9 s (24 atoms, 96 k-points, spin-polarised, light settings) to 26 s (12 atoms, 540 k-points) on 16 vCPUs, summing to 47 s.", "r²SCAN relaxation, 2 runs (12 atoms): 6 s (240 k-points, 5 steps) and 32 s (540 k-points, 4 steps) on 16 vCPUs.", "r²SCAN single point with band energies (12 atoms, 243 k-points, bands at 220 k-points): 9 s on 16 vCPUs (AMD EPYC).", "Together these used 34 vCPU-minutes."]}}